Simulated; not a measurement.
{"material": "amorphous SiO₂/largely crystalline HfO₂ with an oxide layer of 75% Dy and 25% Al", "family": "dipole layers between amorphous silica and largely crystalline hafnia", "design": {"dopant": "Dy", "codopant": "Al", "share": 25}, "added_cations_1e14_per_cm2": {"Al": 1.81, "Dy": 5.44}, "method": "Learned potentials made this structure. NEP89 quenched the two films, and PET-MAD relaxed them, and then, with every mass set to 25 u, melted the middle of the stack at 5000 K, held it at 3200 K for 4.5 ps, cooled it to 1400 K in 9 ps and then to 100 K, and relaxed it. r²SCAN in our DFT code at 500 eV (PAW, Γ point, dipole correction) then relaxed it for up to 12 steps, towards 0.12 eV/Å. Atoms tagged 0 stayed where the potentials put them, and those tagged 2 moved as one body. The undoped stacks' and crystalline oxides' values were calculated beforehand in our DFT code, with the same PAW files. A threshold shift is the vacuum step of a blank, which is the same stack with a layer of HfO₂, less this stack's. The learned potential is poor for open 4f shells, so it melted Y in place of Dy, and only the DFT relaxation tells the two apart. There Dy is trivalent, with its 4f electrons held in the core, so their levels are left out of the gap.", "check_against_measurements": "This method missed its check: for six elements, differences between mean shifts were 0.32 V off, where 0.25 was allowed and predicting no change gives 0.44. That supports a large change's direction, and not its size. The other quantities are unchecked. Measured with Al alone, in other stacks: +40 mV for each 10¹⁴/cm² (Suarez-Segovia et al., IEEE Electron Device Letters), and +0.12 V for 0.56 nm of its oxide (Zheng et al., IEEE Transactions on Electron Devices, 2022). Measured with Dy alone, in other stacks: about −0.25 V from a 1 nm cap, of which an unknown share reached the interface (Van Elshocht et al., Journal of Vacuum Science and Technology B 27, 209, 2009).", "limits": "There is no silicon channel, gate metal or fixed charge, and the layer was put at the interface by hand. The potentials have no explicit long-range electrostatics. PET-MAD's energies favour large dipoles more than r²SCAN's do, so it probably exaggerates differences between layers. The slab's free faces can set its gap. The melt's height is fixed by an assumed volume for each oxide, which the added thickness mostly repeats.", "note": "This is one small glass. Its step scatters from glass to glass by 0.6 to 1.2 V, depending on the layer, so only the mean of many is a prediction. A state's shares are as our DFT code divides it among the atoms, and another division would give other shares.", "caution": "Some of these results are doubtful; see the notes after them.", "zero_of_the_shifts": "The blank only adds HfO₂ to HfO₂, which should shift nothing, yet its vacuum step lies 0.26 ± 0.05 V from that of the stack with no layer, for an unknown cause. So the zero of these shifts is unsure by about that much, and those from the blank were mostly more negative than the measured ones.", "threshold_shift_of_all_cells_V": {"mean": -0.287, "standard_error": 0.082, "cells": 128, "mean_from_the_stack_with_no_layer": -0.023}, "r2SCAN": {"vacuum_step_hafnia_less_silica_eV": -2.378, "slab_gap_eV": 4.021, "highest_filled_state_shares": {"O": 0.95, "Si": 0.02, "Hf": 0.0, "Al": 0.0, "Dy": 0.02}, "lowest_empty_state_shares": {"O": 0.4, "Si": 0.0, "Hf": 0.6, "Al": 0.0, "Dy": 0.0}, "threshold_shift_V": 0.434, "largest_force_left_eV_per_angstrom": 0.118, "dopants": {"Al": {"effective_coordination_number": 3.86, "oxygen_bond_angstrom": 1.78, "share_of_its_oxygens_on_Si": 0.38, "share_of_its_oxygens_on_Hf": 0.62}, "Dy": {"effective_coordination_number": 5.22, "oxygen_bond_angstrom": 2.272, "share_of_its_oxygens_on_Si": 0.6, "share_of_its_oxygens_on_Hf": 0.48}}, "Si_O_Si_bridges": 38, "oxygens_on_one_Si": 20, "O_O_bonds": 0}, "structure_from_the_learned_potentials": {"cell_angstrom": [10.5, 10.5, 29.0], "elements": "O O O O O Si Si O Si Si Si Si O O O O O O Si O O O Si O Si Si O Si Si O O O O O O Si O O O O Si O O O O Si Si Si O O O Si Si Si O O O O O O O Si O O O Si O O Si Si O O Hf Hf O Hf Hf O Hf O O O O O Hf O O O O Hf O O Hf Hf Hf Hf Hf O Hf O O Hf Hf O O O O O O O O Hf O O Hf O Hf O O O O O Hf O O Hf O O O O O Hf O O O O Hf O Hf O O O Hf O Al Dy O O O Dy Dy O Dy O O Dy O O O O O O Dy Al", "tags": "11100010101011010011110001001100010111001110101101010011110111000111000021212112221112111112212111112221211122222222222121111112212221112112122211111111111111111111", "positions_angstrom": [[6.878, 0.571, 9.501], [1.61, 7.325, 10.191], [8.727, 0.592, 13.322], [3.056, 2.138, 5.335], [9.836, 2.84, 7.627], [6.588, 8.017, 8.584], [5.534, 10.199, 15.646], [6.633, 6.939, 7.38], [2.881, 8.18, 9.502], [5.746, 5.693, 6.892], [5.141, 1.316, 13.428], [9.728, 3.36, 6.073], [9.06, 0.021, 10.67], [1.698, 10.222, 16.62], [7.892, 8.933, 8.43], [10.136, 2.323, 11.853], [4.562, 0.267, 6.502], [6.863, 2.815, 7.568], [6.736, 7.022, 11.579], [5.093, 10.215, 14.007], [5.309, 1.058, 11.82], [6.702, 7.239, 9.985], [1.737, 2.535, 6.168], [1.404, 1.349, 7.244], [3.181, 6.99, 6.748], [0.748, 5.927, 10.124], [0.522, 5.616, 8.577], [4.098, 9.515, 7.369], [0.071, 0.045, 16.559], [2.039, 7.246, 16.782], [2.936, 9.624, 8.52], [5.341, 8.984, 8.258], [10.031, 4.957, 6.198], [7.644, 2.123, 11.432], [1.696, 6.51, 6.346], [8.944, 1.209, 11.84], [3.742, 8.559, 10.793], [9.659, 7.575, 13.192], [3.284, 7.019, 8.382], [5.412, 4.876, 8.253], [0.898, 2.84, 10.948], [0.721, 1.916, 9.633], [5.302, 6.405, 12.032], [1.871, 3.975, 6.937], [1.469, 2.974, 14.378], [6.883, 3.196, 5.973], [9.404, 6.151, 12.52], [2.676, 2.976, 13.268], [3.531, 8.483, 6.246], [9.927, 4.908, 13.411], [0.426, 2.668, 5.212], [0.728, 6.234, 16.742], [5.512, 3.273, 8.368], [0.095, 1.511, 8.2], [9.927, 6.211, 10.981], [6.769, 8.462, 12.36], [1.166, 4.426, 10.689], [7.768, 5.918, 12.205], [6.562, 4.777, 5.843], [2.212, 2.457, 11.815], [6.188, 2.363, 14.071], [8.328, 10.328, 9.186], [9.449, 0.382, 8.102], [4.343, 6.039, 6.168], [8.344, 2.953, 5.365], [6.336, 1.602, 10.652], [5.554, 2.801, 9.903], [3.376, 2.604, 18.034], [0.892, 5.282, 7.038], [4.426, 1.811, 6.126], [4.299, 2.592, 7.549], [5.72, 2.302, 5.278], [7.361, 1.818, 23.357], [0.297, 1.128, 19.892], [2.108, 0.675, 23.777], [0.308, 6.53, 19.909], [3.86, 1.825, 23.357], [3.88, 5.262, 17.977], [8.992, 8.926, 18.392], [2.105, 5.928, 23.785], [0.358, 3.078, 21.778], [9.108, 8.368, 23.726], [5.712, 7.348, 19.87], [2.193, 7.29, 19.888], [3.896, 1.033, 19.801], [5.613, 0.674, 23.78], [1.251, 5.067, 15.786], [0.566, 2.796, 18.396], [3.899, 10.176, 18.372], [7.354, 1.087, 19.626], [9.072, 10.108, 20.165], [0.355, 5.604, 21.97], [3.856, 7.078, 23.355], [2.244, 8.826, 18.404], [9.108, 9.736, 22.248], [7.896, 6.085, 16.329], [7.361, 6.173, 19.763], [5.603, 4.826, 20.08], [9.191, 3.619, 18.348], [0.337, 5.481, 18.183], [9.106, 5.926, 23.788], [0.357, 1.821, 23.358], [5.609, 9.739, 22.252], [5.628, 10.145, 20.196], [5.608, 5.93, 23.784], [3.986, 7.709, 18.236], [4.754, 0.977, 16.226], [1.925, 10.037, 20.057], [7.36, 0.353, 21.96], [5.607, 3.117, 23.732], [9.109, 3.113, 23.74], [2.107, 9.742, 22.248], [2.105, 8.37, 23.72], [0.357, 8.33, 21.768], [7.358, 7.075, 23.357], [0.357, 0.356, 21.962], [9.108, 4.485, 22.265], [7.367, 3.076, 21.779], [5.604, 8.371, 23.726], [0.341, 8.153, 18.526], [3.859, 8.33, 21.768], [9.089, 4.01, 15.968], [4.122, 6.715, 16.393], [2.206, 4.76, 20.123], [10.275, 0.219, 18.166], [5.642, 8.914, 18.54], [9.048, 2.182, 19.852], [7.363, 8.325, 21.77], [3.857, 5.603, 21.972], [5.591, 2.081, 19.537], [3.861, 0.356, 21.964], [5.608, 4.491, 22.262], [2.11, 3.116, 23.732], [7.279, 10.14, 18.245], [7.637, 2.356, 17.756], [7.53, 4.967, 18.132], [0.356, 7.077, 23.354], [5.178, 8.763, 16.358], [3.909, 6.192, 19.751], [9.107, 0.67, 23.778], [9.166, 4.844, 20.116], [7.36, 5.602, 21.971], [2.105, 4.489, 22.261], [3.86, 3.078, 21.775], [0.125, 4.171, 14.823], [2.701, 1.647, 16.097], [7.241, 6.984, 14.787], [10.28, 1.397, 15.772], [2.141, 1.987, 20.17], [8.123, 1.834, 15.298], [5.522, 3.71, 18.02], [8.96, 7.388, 19.86], [5.49, 5.169, 13.799], [9.757, 6.764, 16.29], [3.681, 4.198, 13.338], [4.511, 8.338, 12.723], [7.122, 10.406, 15.519], [3.57, 1.68, 13.853], [4.119, 6.906, 14.443], [5.678, 5.265, 16.114], [7.377, 7.538, 17.839], [9.512, 9.363, 16.263], [8.309, 8.875, 14.1], [2.105, 3.384, 19.034]]}, "structure_after_r2SCAN": {"cell_angstrom": [10.5, 10.5, 29.0], "elements": "O O O O O Si Si O Si Si Si Si O O O O O O Si O O O Si O Si Si O Si Si O O O O O O Si O O O O Si O O O O Si Si Si O O O Si Si Si O O O O O O O Si O O O Si O O Si Si O O Hf Hf O Hf Hf O Hf O O O O O Hf O O O O Hf O O Hf Hf Hf Hf Hf O Hf O O Hf Hf O O O O O O O O Hf O O Hf O Hf O O O O O Hf O O Hf O O O O O Hf O O O O Hf O Hf O O O Hf O Al Dy O O O Dy Dy O Dy O O Dy O O O O O O Dy Al", "tags": "11100010101011010011110001001100010111001110101101010011110111000111000021212112221112111112212111112221211122222222222121111112212221112112122211111111111111111111", "positions_angstrom": [[6.883, 0.577, 9.461], [1.591, 7.332, 10.177], [8.686, 0.568, 13.273], [3.056, 2.138, 5.335], [9.836, 2.84, 7.627], [6.588, 8.017, 8.584], [5.49, 10.152, 15.537], [6.633, 6.939, 7.38], [2.865, 8.181, 9.484], [5.746, 5.693, 6.892], [5.118, 1.275, 13.343], [9.728, 3.36, 6.073], [9.053, 0.006, 10.652], [1.63, 10.151, 16.485], [7.892, 8.933, 8.43], [10.14, 2.301, 11.849], [4.562, 0.267, 6.502], [6.863, 2.815, 7.568], [6.72, 6.988, 11.539], [5.074, 10.177, 13.903], [5.317, 1.03, 11.75], [6.714, 7.214, 9.959], [1.737, 2.535, 6.168], [1.404, 1.349, 7.244], [3.181, 6.99, 6.748], [0.739, 5.928, 10.117], [0.522, 5.616, 8.577], [4.098, 9.515, 7.369], [0.011, -0.007, 16.396], [1.966, 7.197, 16.636], [2.936, 9.624, 8.52], [5.341, 8.984, 8.258], [10.031, 4.957, 6.198], [7.656, 2.13, 11.386], [1.696, 6.51, 6.346], [8.939, 1.199, 11.804], [3.732, 8.544, 10.771], [9.645, 7.513, 13.166], [3.284, 7.019, 8.382], [5.412, 4.876, 8.253], [0.885, 2.836, 10.927], [0.706, 1.912, 9.626], [5.281, 6.374, 11.965], [1.871, 3.975, 6.937], [1.466, 2.914, 14.288], [6.883, 3.196, 5.973], [9.377, 6.103, 12.471], [2.669, 2.918, 13.183], [3.531, 8.483, 6.246], [9.887, 4.834, 13.327], [0.426, 2.668, 5.212], [0.66, 6.184, 16.591], [5.512, 3.273, 8.368], [0.095, 1.511, 8.2], [9.895, 6.199, 10.937], [6.74, 8.426, 12.313], [1.157, 4.429, 10.707], [7.74, 5.879, 12.168], [6.562, 4.777, 5.843], [2.216, 2.403, 11.734], [6.151, 2.334, 13.993], [8.327, 10.326, 9.164], [9.449, 0.382, 8.102], [4.343, 6.039, 6.168], [8.344, 2.953, 5.365], [6.348, 1.601, 10.608], [5.561, 2.815, 9.903], [3.311, 2.529, 17.887], [0.892, 5.282, 7.038], [4.426, 1.811, 6.126], [4.299, 2.592, 7.549], [5.72, 2.302, 5.278], [7.28, 1.791, 23.176], [0.225, 1.082, 19.713], [2.027, 0.648, 23.595], [0.222, 6.501, 19.743], [3.779, 1.798, 23.175], [3.795, 5.174, 17.805], [8.92, 8.872, 18.211], [2.024, 5.901, 23.603], [0.276, 3.051, 21.597], [9.027, 8.341, 23.544], [5.638, 7.29, 19.726], [2.124, 7.234, 19.725], [3.817, 0.981, 19.618], [5.532, 0.648, 23.598], [1.2, 5.017, 15.651], [0.503, 2.742, 18.233], [3.816, 10.101, 18.217], [7.289, 1.036, 19.439], [8.998, 10.068, 19.989], [0.274, 5.577, 21.788], [3.774, 7.051, 23.173], [2.179, 8.755, 18.237], [9.027, 9.709, 22.066], [7.822, 6.036, 16.191], [7.286, 6.116, 19.595], [5.526, 4.767, 19.895], [9.128, 3.568, 18.179], [0.275, 5.434, 18.033], [9.024, 5.899, 23.606], [0.276, 1.794, 23.176], [5.528, 9.712, 22.07], [5.55, 10.097, 20.022], [5.526, 5.904, 23.602], [3.926, 7.63, 18.083], [4.697, 0.917, 16.118], [1.839, 9.994, 19.879], [7.279, 0.326, 21.778], [5.526, 3.09, 23.55], [9.028, 3.086, 23.558], [2.026, 9.715, 22.067], [2.023, 8.342, 23.539], [0.276, 8.303, 21.586], [7.277, 7.048, 23.175], [0.276, 0.33, 21.78], [9.026, 4.458, 22.083], [7.286, 3.049, 21.597], [5.523, 8.344, 23.545], [0.268, 8.111, 18.378], [3.778, 8.303, 21.587], [9.051, 3.932, 15.858], [4.06, 6.633, 16.251], [2.14, 4.699, 19.95], [10.175, 0.178, 17.992], [5.568, 8.848, 18.393], [8.974, 2.142, 19.686], [7.282, 8.298, 21.588], [3.776, 5.576, 21.79], [5.521, 2.021, 19.374], [3.78, 0.329, 21.782], [5.527, 4.464, 22.08], [2.029, 3.089, 23.55], [7.201, 10.068, 18.088], [7.567, 2.284, 17.59], [7.463, 4.897, 17.976], [0.275, 7.05, 23.172], [5.102, 8.709, 16.21], [3.83, 6.123, 19.574], [9.026, 0.643, 23.596], [9.092, 4.81, 19.948], [7.279, 5.575, 21.789], [2.024, 4.462, 22.079], [3.779, 3.051, 21.593], [0.09, 4.078, 14.717], [2.634, 1.57, 15.966], [7.159, 6.968, 14.684], [10.255, 1.353, 15.617], [2.068, 1.941, 20.014], [8.065, 1.785, 15.203], [5.461, 3.637, 17.856], [8.87, 7.35, 19.691], [5.485, 5.091, 13.69], [9.685, 6.716, 16.161], [3.681, 4.127, 13.244], [4.472, 8.28, 12.684], [7.074, 10.356, 15.425], [3.55, 1.621, 13.768], [4.059, 6.797, 14.325], [5.645, 5.198, 15.98], [7.29, 7.473, 17.684], [9.456, 9.311, 16.093], [8.263, 8.848, 13.994], [2.039, 3.324, 18.868]]}, "notes_on_the_results": {"known_limit": "Where our DFT code holds a lanthanide's 4f shell in the core, it uses pslibrary's PAW files with an added f projector. That projector was set by agreement with VASP, so a repeat in VASP isn't wholly independent. "}, "run_times": ["melt and quench of 2 cells with the learned potential PET-MAD, 64 runs (164 atoms): 2,226 to 5,604 s each on 4 vCPUs (AMD EPYC, Intel Xeon).", "r²SCAN relaxation in our DFT code, 128 runs (164 atoms): 126 to 999 s each on 16 vCPUs (AMD EPYC, Intel Xeon).", "HSE06 single point in our DFT code, 4 runs (164 atoms): 630 to 1,630 s each on 16 vCPUs (AMD EPYC, Intel Xeon)."]}